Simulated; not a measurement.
{"formula": "Rb3CuMg2Br9", "space_group": "C2/m", "property": "magnetic ground state among collinear orders", "method": {"name": "r²SCAN+rVV10", "program": "dft", "known_error": "On insulators without a U in our tests, it told rightly whether a magnet has a net moment or is an antiferromagnet in 124 of 135, missed measured ordered moments by 0.4 μB on average, and gave an order to 9 of 22 that really have none. Its competing phases and elements may have used any of our builds. Put on one zero, their energies agreed within 0.13 meV per atom in nine of ten, but about one magnetic run in fifty ended in another state."}, "notes": ["The moments are spins alone, and a site's is that within a sphere whose radius is about 0.4 of its atom's shortest bond.", "A label such as Br4 counts that element's sites, in the structure's order.", "Without a U, the gap in r²SCAN+rVV10 of a compound with moments on an open d shell can be several times too narrow."], "caution": "Some of these results are doubtful; see the notes after them.", "values": {"magnetic_order": "antiferromagnetic", "kind_of_order_is_decided_in_this_method": true, "net_moment_μB_per_formula_unit": 0.0, "site_moments_μB": {"Cu": [0.51, -0.51], "Br4": [0.03, -0.03], "Br3": [0.07, -0.07]}, "list_of_orders_from_another_structure_or_filling": [{"order": "parallel spins", "energy_meV_per_magnetic_atom": 0}, {"order": "spins opposed in none of the Cu–Cu pairs at 7.40 Å and all at 9.12 Å", "energy_meV_per_magnetic_atom": 1.2}, {"order": "the ground state's order (spins opposed in 1/3 of the Cu–Cu pairs at 7.40 Å and none at 9.12 Å)", "energy_meV_per_magnetic_atom": 17.3}, {"order": "spins opposed in 2/3 of the Cu–Cu pairs at 7.40 Å and all at 9.12 Å", "energy_meV_per_magnetic_atom": 43}]}, "structure": {"cell": {"a": 12.857, "b": 7.449, "c": 9.092, "beta": 92.1}, "sites": [["Rb", "2a", 0, 0, 0], ["Rb", "4i", 0.3434, 0, 0.3267], ["Cu", "2c", 0, 0, 0.5], ["Mg", "4i", 0.3318, 0, 0.8275], ["Br", "2b", 0, 0.5, 0], ["Br", "4e", 0.25, 0.25, 0], ["Br", "4i", 0.1376, 0, 0.6854], ["Br", "8j", 0.1025, 0.2506, 0.3477]], "relaxed_in": "r²SCAN+rVV10", "starting_structure": "a calculated one from the Alexandria database"}, "ground_state": {"method": "r²SCAN+rVV10", "program": "dft", "energy_above_hull_meV_per_atom": 47}, "notes_on_the_results": {"notes": ["By their coarse meshes of k-points, the list's energies can be several meV off.", "The runs in the list of orders had another structure, spin state or filling of the orbitals than the ground state, so their energies don't measure the coupling of its spins.", "The crystal's relaxation began in space group P-3m1 with 15 atoms in the primitive cell, and didn't keep that symmetry.", "Spins are opposed in half of the Cu–Cu pairs at 7.43 Å and in none at 7.45 Å. The spins form (100) layers 6.4 Å apart, two up and two down. With its spins parallel, the net moment is 1.00 μB per formula unit, which counts the spin outside the spheres too.", "This is the lowest state found from eight collinear starts. The list's distances and energies, per Cu, are from rougher runs with fewer k-points, on the structure to which parallel spins first relaxed. With the two compared states relaxed and with the full k-points, this state lies 3.8 meV per Cu below parallel spins. The list leaves out further states, from +43 up.", "This order ends lower than in the list, after a relaxation that strains the crystal by up to 1.9% and shifts atoms by up to 0.41 Å.", "Parallel spins gain 68 meV per Cu on leaving the crystal's symmetry, under which the electrons share a degenerate level's orbitals equally. That comes from filling some of those orbitals rather than others, together with the distortion, and mostly from the filling if the atoms hardly move. The comparison of the orders allows for it."]}}